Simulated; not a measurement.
{"conductor": "HfN (rock salt)", "boundary": "Σ17 (223)[1-10] symmetric tilt boundary", "disorientation_deg": 61.9, "series": ["The resistance of grain boundaries in HfN (rock salt): symmetric tilt about [1-10]", "The resistance of the Σ17 (223)[1-10] symmetric tilt boundary in cubic conductors"], "method": "Landauer transmission at zero bias between two semi-infinite perfect crystals, from plane-wave PAW DFT in our DFT code, in r²SCAN, PBEsol, LAK (the meta-GGA of Lebeda, Aschebrock and Kümmel) and PBEsol+SOC (with spin–orbit coupling), all on one structure. The junction's potential comes from a slab of 172 atoms, with about 15 Å or more of each crystal, k-points that span 57 Å or more, Fermi–Dirac occupations at 300 K and no search for lower electronic states. Each crystal's potential comes from a bulk run of its own. The plane waves fade out smoothly around 510 eV in r²SCAN, 480 eV in PBEsol, 570 eV in LAK and 480 eV in PBEsol+SOC. The conductance per area, G, is averaged over the electrons' energies at 300 K, with the atoms at rest, and is summed over 251 inequivalent k-points in r²SCAN, which the program refined. With G₁ and G₂ the perfect crystals' ballistic conductances, the specific resistance is 1/G − (1/G₁ + 1/G₂)/2, a formula that takes the arriving electrons' directions to be randomised. 1 fΩ m² is 10⁻¹⁵ Ω m². In r²SCAN, PBEsol, LAK and PBEsol+SOC we left out the program's second self-consistent run, at 300 K and on refined k-points.", "structure_found_by": "The clean boundary is flat, ordered and at 0 K. 4,171 trials on interatomic potentials, ranked by the learned potential PET-MAD, proposed its forms, at the crystal's own composition. r²SCAN relaxed the best in a periodic bicrystal, whose boundaries are about 13 Å apart, and this is the lowest that ended soundly, or the simplest that ties with it. It was then set between two perfect crystals at r²SCAN's lattice, which were held at the offset of that bicrystal's grains, and r²SCAN relaxed the 18 Å between them again, in a slab with about 7 Å or more of each.", "tests": "On 15 ordered grain boundaries in 11 conductors, 25 Å of each crystal in the slab changed the resistance by at most 0.5%. Relaxing a region about 10 Å thicker around each of those boundaries changed its resistance by at most 2%. As a second code, SIESTA with TBtrans repeated 200 of our smaller ordered boundaries in PBEsol, on the same structures and by the same formula. Of those, 95 had a guest, and 183 were drawn at random. It gave no result on 2 more. Our DFT code's whole resistance differed from SIESTA's by a median 1.3%, and by at most 20%.", "lab_check": "We found no usable measurement of the resistance of a boundary or fault in such a compound. On elemental metals' clean boundaries this method missed its lab check, as in earlier studies, since real polycrystals resisted up to several times as much.", "doubts": ["Some of these results are doubtful; see the notes after them."], "results": {"r²SCAN": {"specific_resistance_fOhm_m2": 3.35, "conductance_per_fOhm_m2": 0.2382, "perfect_crystal's_ballistic_conductance_per_fOhm_m2": 1.18, "percent_of_channels_reflected": 79.8, "program's_estimate_of_the_k_sum's_error_in_the_conductance_percent": 0.8}, "PBEsol": {"specific_resistance_fOhm_m2": 2.87, "conductance_per_fOhm_m2": 0.2691, "perfect_crystal's_ballistic_conductance_per_fOhm_m2": 1.18, "percent_of_channels_reflected": 77.3, "program's_estimate_of_the_k_sum's_error_in_the_conductance_percent": 0.7}, "LAK": {"specific_resistance_fOhm_m2": 3.62, "conductance_per_fOhm_m2": 0.2235, "perfect_crystal's_ballistic_conductance_per_fOhm_m2": 1.17, "percent_of_channels_reflected": 80.9, "program's_estimate_of_the_k_sum's_error_in_the_conductance_percent": 0.8}, "PBEsol+SOC": {"specific_resistance_fOhm_m2": 2.93, "conductance_per_fOhm_m2": 0.2639, "perfect_crystal's_ballistic_conductance_per_fOhm_m2": 1.16, "percent_of_channels_reflected": 77.2, "program's_estimate_of_the_k_sum's_error_in_the_conductance_percent": 0.8}}, "range_across_methods_as_percent_of_their_mean": 23.4, "resistivity_that_one_such_boundary_across_a_line_every_10_nm_would_add_uOhm_cm": {"r²SCAN": 33.5, "PBEsol": 28.7, "LAK": 36.2, "PBEsol+SOC": 29.3}, "copper_calculated_likewise": {"boundary": "Σ5 (210)[001] symmetric tilt boundary", "specific_resistance_fOhm_m2": {"r²SCAN": 0.142, "PBEsol": 0.14, "LAK": 0.146}, "this_boundary's_over_that": {"r²SCAN": 24, "PBEsol": 20, "LAK": 25}}, "the_boundary": {"about": "In r²SCAN, for the clean boundary in the periodic bicrystal. A bond joins unlike atoms within 2.83 Å. An atom is disturbed if its neighbours lie, as a root mean square, over a tenth of the shortest bond from their places in either grain. The grains are distorted even in their middles, so the bicrystal's two boundaries interact. ", "lattice_constants_A": [4.525, 4.525, 4.525], "energy_J_m2": 1.538, "excess_volume_A3_per_A2": 0.47, "repeat's_area_A2": 42.2, "the_boundary's_plane_is": "a glide plane", "disturbed_atoms_per_nm2": 56.8, "net_bonds_missing_per_nm2": 9.5, "shortest_distances_A": {"bicrystal": {"Hf–Hf": 2.95, "Hf–N": 2.05, "N–N": 2.65}, "bulk": {"Hf–Hf": 3.2, "Hf–N": 2.26, "N–N": 3.2}}}, "its_electrons": {"method": "r²SCAN", "percent_reflected_at_0.15_eV_below_the_Fermi_level_at_it_and_0.15_eV_above": [78, 80, 80]}, "structure": {"repeat_in_the_plane_A": [[3.1999, 0.0, 0.0], [0.0, 13.1935, 0.0]], "lower_crystal": {"fills_the_heights_below_A": 3.529, "vectors_A": [[-3.1999, 0.0, 0.0], [0.0, -13.1935, 0.0], [1.5999, -2.7163, 0.5488]], "atoms_A": [["Hf", 0.0, 4.657, 5.999], ["N", 0.0, 5.433, 9.84]]}, "atoms_between_A": [["N", 1.6, 8.936, 3.795], ["Hf", 0.0, 2.314, 3.802], ["N", 0.0, 6.208, 4.349], ["Hf", 1.6, 12.791, 4.344], ["N", 1.6, 3.508, 4.865], ["Hf", 0.0, 10.08, 4.913], ["N", 0.0, 0.739, 5.448], ["Hf", 1.6, 7.391, 5.426], ["N", 1.6, 11.224, 6.045], ["Hf", 0.0, 4.647, 5.974], ["Hf", 1.6, 1.948, 6.481], ["N", 0.0, 8.546, 6.602], ["N", 1.6, 5.83, 7.092], ["Hf", 0.0, 12.408, 7.116], ["N", 0.0, 3.125, 7.593], ["Hf", 1.6, 9.7, 7.76], ["N", 1.6, 0.343, 8.177], ["Hf", 0.0, 6.961, 8.212], ["Hf", 1.6, 4.235, 8.743], ["N", 0.0, 10.864, 8.807], ["Hf", 0.0, 1.556, 9.171], ["N", 1.6, 8.092, 9.249], ["N", 0.0, 5.336, 9.733], ["Hf", 1.6, 11.892, 10.154], ["N", 1.6, 2.679, 10.332], ["Hf", 0.0, 9.2, 10.54], ["N", 0.0, 0.091, 10.655], ["Hf", 1.6, 6.461, 10.925], ["Hf", 0.0, 3.855, 11.712], ["Hf", 1.6, 1.08, 11.873], ["N", 1.6, 8.522, 12.009], ["N", 0.0, 5.803, 12.351], ["N", 1.6, 12.4, 12.741], ["N", 0.0, 1.925, 13.083], ["Hf", 0.0, 7.677, 13.219], ["Hf", 1.6, 10.452, 13.38], ["Hf", 0.0, 13.058, 14.166], ["N", 1.6, 6.687, 14.437], ["Hf", 1.6, 2.603, 14.552], ["N", 0.0, 9.276, 14.759], ["Hf", 0.0, 5.295, 14.937], ["N", 1.6, 11.933, 15.358], ["N", 0.0, 1.495, 15.843], ["Hf", 1.6, 8.153, 15.921], ["N", 1.6, 4.268, 16.285], ["Hf", 0.0, 10.831, 16.349], ["Hf", 1.6, 0.364, 16.879], ["N", 0.0, 6.94, 16.915], ["Hf", 0.0, 3.103, 17.332], ["N", 1.6, 9.722, 17.498], ["Hf", 1.6, 5.812, 17.976], ["N", 0.0, 12.427, 18.0], ["N", 1.6, 1.95, 18.49], ["Hf", 0.0, 8.545, 18.611], ["N", 0.0, 4.627, 19.047], ["Hf", 1.6, 11.244, 19.118], ["N", 1.6, 7.336, 19.644], ["Hf", 0.0, 0.794, 19.666], ["N", 0.0, 10.105, 20.227], ["Hf", 1.6, 3.483, 20.179], ["N", 1.6, 12.805, 20.743], ["Hf", 0.0, 6.194, 20.748], ["N", 0.0, 2.34, 21.296], ["Hf", 1.6, 8.91, 21.289]], "upper_crystal": {"fills_the_heights_above_A": 21.563, "vectors_A": [[3.1999, 0.0, 0.0], [0.0, 13.1935, 0.0], [-1.5999, 2.7163, 0.5488]], "atoms_A": [["Hf", 0.0, 8.537, 18.544], ["N", 0.0, 7.761, 22.386]]}}, "notes_on_the_results": {"doubts": ["Few or none of the search's random starts led straight to this form, so a lower one may well exist.", "In the transmission's longer slab r²SCAN leaves a force of 0.13 eV/Å on a relaxed atom."]}, "run_times": ["r²SCAN relaxation between two leads, in our DFT code (116 atoms): 449 s on 32 vCPUs (Intel Xeon).", "r²SCAN transmission in our DFT code (172 atoms): 87 s on one H100.", "PBEsol transmission in our DFT code (172 atoms): 80 s on one H100.", "LAK transmission in our DFT code (172 atoms): 101 s on one H100.", "PBEsol+SOC transmission in our DFT code (172 atoms): 555 s on one H100."]}